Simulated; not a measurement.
{"formula": "Ce2EuSi2S8", "space_group": "Cc", "property": "refractive index and optical absorption", "method": {"name": "r²SCAN by independent particles, moved to HSE06's gap, without excitons, local fields, phonons or spin–orbit coupling", "program": "dft"}, "notes": ["Optical spectrum by independent particles, in the DFT code with r²SCAN, without excitons, local fields, phonons or spin–orbit coupling. Every transition is moved up by 2.26 eV, which makes the least direct gap 2.40 eV, as in HSE06. That is also its band gap.", "Coordinates of k are in the reciprocal axes of the conventional cell.", "The remaining notes are on the crystal's structure and ground state.", "r²SCAN leaves the 4f electron of trivalent Ce at the Fermi level, which can make an insulator a metal. A partly filled 4f shell has several states in r²SCAN, and a calculation can end in one that is up to 0.1 eV per atom above the lowest. r²SCAN can make the volume of a compound of divalent Eu 5% too small.", "r²SCAN puts europium's filled 4f states too high, so the real gap may be much wider than r²SCAN's.", "r²SCAN can choose the wrong magnetic order, or give one to a crystal that really has none."], "caution": "Some of these results are doubtful; see the notes after them.", "structure": {"cell": {"a": 15.604, "b": 9.088, "c": 10.298, "beta": 119.71}, "sites": [["Ce", "4a", 0, 0.0628, 0], ["Ce", "4a", 0.1561, 0.4056, 0.5034], ["Eu", "4a", 0.3368, 0.0834, 0.0082], ["Si", "4a", 0.0897, 0.2556, 0.7754], ["Si", "4a", 0.4099, 0.2567, 0.7319], ["S", "4a", 0.0549, 0.1585, 0.3091], ["S", "4a", 0.0866, 0.4757, 0.7043], ["S", "4a", 0.1639, 0.1251, 0.6904], ["S", "4a", 0.1648, 0.2532, 0.014], ["S", "4a", 0.3312, 0.2581, 0.4933], ["S", "4a", 0.3324, 0.3955, 0.8039], ["S", "4a", 0.425, 0.0437, 0.8206], ["S", "4a", 0.4466, 0.331, 0.1941]], "relaxed_in": "r²SCAN", "starting_structure": "a guess, made by putting other elements into another crystal's structure, and relaxing or resizing it with learned potentials"}, "values": {"refractive_index_at_589_nm": null, "onset_of_direct_absorption_at_1_per_μm_eV": null}, "ground_state": {"method": "r²SCAN", "program": "dft", "energy_above_hull_meV_per_atom": 0, "magnetic_order": "ferromagnetic"}, "notes_on_the_results": {"notes": ["The unshifted direct gap is under 0.15 eV. The dipoles grow as one over that gap, and a shift doesn't shrink them, so the absorption near the edge can be far too high. So none of the figures in these notes is given as a value.", "The transition across r²SCAN's least direct gap, at a point near k = (0.08, 0.22, −0.35), is forbidden or nearly so: its Kane energy 2|p|²/m is under 0.01 eV. No transition at that point up to 3.0 eV higher has a mean Kane energy of 1 eV. But absorption is strong just above that gap, from transitions at other k-points, so this one doesn't describe the edge, which is given no Kane energy.", "Averaged over polarisations, absorption reaches 1 per μm (10⁴ cm⁻¹) at 2.40 eV, which is at the band gap of 2.40 eV, and 10 per μm at 2.40 eV. At 589 nm (2.10 eV) there is none.", "Up to 9 eV, the mean ε₂, smoothed by 0.1 eV, has peaks of 5.1 at 2.5 eV and 0.54 at 3.3 eV.", "With the ions held, the mean permittivity is 4.92 in the static limit, for a long-wave index of 2.22 and a birefringence of 0.069. At 589 nm the mean refractive index is 2.49 (2.43 at 21° from a, 2.45 along b and 2.58 at 51° from c), with a birefringence of 0.154. The mean index doesn't rise from 656 nm to 486, where it is 2.38 and 1.58, so it has no Abbe number.", "Sunlight (AM1.5G) offers 7.5 mA/cm² above the band gap of 2.40 eV, of which a film 500 nm thick on a mirror, with no reflection at its front, absorbs 4.4. With only the radiative loss of a perfect absorber with that gap, the film's efficiency would be 8.4%.", "The shift exceeds the gap that it corrects, so the strength of the absorption near the edge is uncertain. In a magnet one shift for all transitions is crude, and those within an ion's own shell, which colour many such crystals, are missing. r²SCAN misplaces the f levels of Ce and Eu, so the transitions from or to them are unreliable."], "on_the_method": {"known_error": "Our tests don't cover a spectrum that fails its checks."}}, "run_times": {"this_property": ["HSE06 single point with band energies, with its SCF unconverged, 2 runs (26 atoms, 16 k-points, bands at 5 k-points, spin-polarised): 2.1 to 5.0 min each on 32 vCPUs (Intel Xeon).", "PBEsol+U single point, with its SCF unconverged (26 atoms, 6 k-points, spin-polarised): 5.8 min on 4 vCPUs (Intel Xeon).", "PBEsol+U single point, 2 runs (26 atoms, 6 k-points, spin-polarised): 65 s to 15 min each on 4 vCPUs.", "PBEsol+U search for the lowest filling of the orbitals (26 atoms, 6 k-points, spin-polarised, light settings): 2.4 min on 4 vCPUs (AMD EPYC).", "HSE06 single point with band energies (26 atoms, 16 k-points, bands at 5 k-points, spin-polarised): 23 min on 32 vCPUs (Intel Xeon).", "r²SCAN single point with independent-particle optics, with its SCF unconverged, 4 runs (26 atoms, 144 k-points, spin-polarised): from 22 min (1 k-point for the optics, 105 empty bands) to 55 min (188 empty bands) on 16 vCPUs (Intel Xeon), summing to 3.0 h.", "r²SCAN single point with independent-particle optics, 2 runs (26 atoms, 144 k-points, spin-polarised): 69 min (1 k-point for the optics, 105 empty bands) and 82 min (188 empty bands, k·p interpolation between the k-points) on 32 vCPUs (Intel Xeon).", "Together these used 146 vCPU-hours."]}}